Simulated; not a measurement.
{"what": "The least recoil energy that knocks F off a surface, as in sputtering and in the ion step of plasma atomic layer etching", "surface": "bare cubic TaN(100), then modified (added F: 1 in the cell, or 1.3 per nm²)", "kick": "It's given to the F atom, along the outward normal.", "series": "Other records change the material, its ending, the modifier, its coverage, the kicked atoms or the angle.", "method": "Born–Oppenheimer molecular dynamics in plane-wave PAW DFT, with r²SCAN in VASP, a cutoff of 400 eV and no dipole correction. It has a shifted 2×2 mesh, Gaussian smearing of 0.2 eV, whose free energy it follows, and the PAW files F, N and Ta_pv.", "search": "The kicked atoms are given one common velocity, and the rest start still, at 0 K. Velocity Verlet moves them on VASP's forces, with no thermostat and a time step that keeps each move under about 0.1 Å. As bonds stretch, the electrons are solved again from spin-polarised starts, and a lower state is taken. A trial near the threshold then goes back to about where that state became the lower. The energy that it still gains is added to the outward motion of the kicked atoms and their ligands. A trial ends once the leading atom has turned back, or has come clear, with whatever it carries, by 2.5 Å more than the covalent radii's sum and at least 4 Å, or by 0.8 Å less once it's over the whole slab and pulled by under 0.2 eV/Å. One that does neither in 1.6 ps or 700 steps, or that nears the slab's next image, counts as not leaving. One that is clear counts as leaving if it has energy to spare. That is its kinetic energy along the normal, less the binding that remains and the numerical drift of the total energy, of which a hot molecule, or one with atoms that weren't kicked, is charged only its rise's share. The binding comes from the slab and the fragment calculated apart, each neutral and as it stands. Kicks are tried until one that takes it off and one that doesn't lie within 6%. That assumes that a stronger kick never does less, which can fail where the atom runs into others or can take them with it. Where that seemed likely, a weaker kick was tried too.", "limits": "This is one site and one direction, and counts only the first flight. What leaves is taken to be neutral, and the electrons stay in their lowest state that was found. Their total spin is free to change, which a real flight may be too quick for, and would then cost more. There are no vibrations, which would spread the threshold, and no spin–orbit coupling, which would lower it for a heavy open-shell atom. It isn't the ion energy at which sputtering begins, since an ion passes on only part of its energy, and that has to be turned outwards.", "check_against_measurements": "Three thresholds in r²SCAN were checked against electron-beam damage. A threshold's largest part is the energy to free an atom, which was checked by 24 elements' cohesive energies, without zero-point or spin–orbit terms. In r²SCAN those are a mean of 0.36 eV (6%) off, and the differences between elements 0.51 eV (25%), of which 94% have the right sign. The three thresholds meet the marks that were set beforehand, and those differences miss theirs, of 20%. Neither check has a surface of this sort, so it's unchecked.", "slab": "Ta₃₂FN₃₂, over 77 Å². The slab was cut from the bulk crystal, with 4 atomic layers. The lowest 2 are held at the bulk's places. The modified layer is the lowest, in r²SCAN+rVV10 in our DFT code, of those that learned potentials proposed after 5,709 trial structures. A plasma leaves a layer that is less ordered, and often thicker. A search found a rearranged form of the unmodified surface that r²SCAN+rVV10 puts 0.93 eV a cell lower, which wasn't used. Its lattice is r²SCAN+rVV10's, from our DFT code. Its free atoms were relaxed in r²SCAN in VASP, to a largest force of 0.04 eV/Å.", "threshold_in_r²SCAN": {"eV": 6.11, "between_eV": [5.962, 6.29], "found": "where the spare energy vanishes, by interpolation", "the_F_leaves_just_above_it_as": "F", "ratio_to_the_frozen_removal_energy": 0.99}, "doubts": ["Some of these results are doubtful; see the notes after them."], "the_kicked_atoms": {"about": "In r²SCAN, before the kick. Bonds are judged by distance, up to 1.25 times the covalent radii's sum, but none is counted between a compound's cations, and only one for an H on a non-metal. Bader's charges scatter by about 0.1 e between like atoms.", "kicked_mass_Da": 19.0, "depth_of_the_F_under_the_highest_atom_Å": 0.0, "bonds_to_the_rest_Å": {"F–Ta": [1.94]}, "Bader_charges_e": {"the_kicked_F": -0.7, "mean_of_the_atoms_that_hold_it": {"Ta": 2.26}}}, "frozen_removal_energy": {"about": "The energy to take the kicked atoms far away with every atom frozen, theirs and the slab's, as single points on the r²SCAN structure. The slab and the free atoms are each neutral, and each the lowest that a few starting spins led to. The other methods start from r²SCAN's electronic states, and only rVV10 has long-range dispersion. Nothing relaxes, so it's more than a desorption energy.", "eV": {"r²SCAN": 6.19, "r²SCAN+rVV10": 6.24, "PBEsol": 6.36, "RPBE": 5.82}, "the_methods": "agree that it costs energy", "spread_eV": 0.54, "spread_%_of_r²SCAN's": 8.6, "moments_in_r²SCAN_μB": {"free F": 1, "the slab that is left": 0.0}}, "trials_in_r²SCAN": [{"kick_eV": 5.962, "outcome": "F comes clear, but would fall back", "after_fs": 57, "steps_calculated": 32, "highest_rise_Å": 2.84, "kinetic_energy_along_the_normal_eV": 1.27, "binding_that_remains_eV": 1.56, "spare_eV": -0.15, "gained_by_changes_of_spin_state_eV": 0.02, "drift_of_the_total_energy_%_of_the_kick": -2.3}, {"kick_eV": 6.29, "outcome": "F leaves", "after_fs": 52, "steps_calculated": 32, "highest_rise_Å": 2.85, "kinetic_energy_along_the_normal_eV": 1.68, "binding_that_remains_eV": 1.55, "spare_eV": 0.18, "gained_by_changes_of_spin_state_eV": 0.01, "drift_of_the_total_energy_%_of_the_kick": -0.7}, {"kick_eV": 8.97, "outcome": "F leaves", "after_fs": 37, "steps_calculated": 32, "highest_rise_Å": 2.86, "kinetic_energy_along_the_normal_eV": 4.36, "binding_that_remains_eV": 1.56, "spare_eV": 2.83, "gained_by_changes_of_spin_state_eV": 0.03, "drift_of_the_total_energy_%_of_the_kick": -0.4}], "the_slowest_flight_that_left": {"about": "In r²SCAN, after the kick of 6.29 eV. The rise, the kinetic energy and the pull are along the normal, for the centre of mass of the kicked atoms with any ligands that hung on them, less any that have broken away. Their moment is that within the PAW spheres, which hold only part of it.", "columns": ["fs", "rise_Å", "kinetic_energy_eV", "the_cell's_potential_energy_eV", "pull_back_eV_per_Å", "moment_μB"], "rows": [[7.0, 0.54, 5.01, 1.29, 3.16, 0.0], [15.13, 1.07, 3.57, 2.69, 2.29, 0.0], [23.03, 1.51, 2.72, 3.51, 1.6, 0.0], [33.92, 2.05, 2.12, 4.1, 0.85, 0.23], [46.02, 2.58, 1.79, 4.42, 0.45, 0.33]], "hardest_pull_eV_per_Å": 3.16, "at_a_rise_of_Å": 0.45, "as_F_comes_clear": {"angle_from_the_normal_deg": 1, "kinetic_energy_of_its_sideways_motion_eV": 0.0, "kinetic_energy_of_the_slab_eV": 0.05, "largest_move_of_an_atom_of_the_slab_Å": 0.22}}, "least_energy_of_a_particle_that_could_give_the_kick": {"about": "By the kinematics of one elastic head-on collision, from the r²SCAN threshold. They hold only for one direct hit from behind the atom, as by an electron that has crossed a thin foil, and aren't thresholds for a plasma's ions.", "an_ion_eV": {"He": 10.6, "Ne": 6.12, "Ar": 7.0, "Kr": 10.1, "Xe": 13.8}, "an_electron_keV": 50.4}, "tests_of_the_method": {"The frozen removal energy in r²SCAN on a shifted 4×4 mesh": {"eV": 6.1, "difference_eV": -0.09, "difference_%": -1.5}}, "structure": {"about": "In Å, with atoms counted from 0.", "cell": [[8.774, 0.0, 0.0], [0.0, 8.774, 0.0], [0.0, 0.0, 22.6]], "symbols": ["Ta", "Ta", "Ta", "Ta", "Ta", "Ta", "Ta", "Ta", "N", "N", "N", "N", "N", "N", "N", "N", "Ta", "Ta", "Ta", "Ta", "Ta", "Ta", "Ta", "Ta", "N", "N", "N", "N", "N", "N", "N", "N", "Ta", "Ta", "Ta", "Ta", "Ta", "Ta", "Ta", "Ta", "N", "N", "N", "N", "N", "N", "N", "N", "Ta", "Ta", "Ta", "Ta", "Ta", "Ta", "Ta", "Ta", "N", "N", "N", "N", "N", "N", "N", "N", "F"], "positions": [[2.194, 4.387, 2.0], [4.387, 6.581, 2.0], [2.194, 0.0, 2.0], [4.387, 2.194, 2.0], [6.581, 4.387, 2.0], [0.0, 6.581, 2.0], [6.581, 0.0, 2.0], [0.0, 2.194, 2.0], [4.387, 4.387, 2.0], [6.581, 6.581, 2.0], [4.387, 0.0, 2.0], [6.581, 2.194, 2.0], [0.0, 4.387, 2.0], [2.194, 6.581, 2.0], [0.0, 0.0, 2.0], [2.194, 2.194, 2.0], [4.387, 4.387, 4.194], [6.581, 6.581, 4.194], [4.387, 0.0, 4.194], [6.581, 2.194, 4.194], [0.0, 4.387, 4.194], [2.194, 6.581, 4.194], [0.0, 0.0, 4.194], [2.194, 2.194, 4.194], [6.581, 4.387, 4.194], [0.0, 6.581, 4.194], [6.581, 0.0, 4.194], [0.0, 2.194, 4.194], [2.194, 4.387, 4.194], [4.387, 6.581, 4.194], [2.194, 0.0, 4.194], [4.387, 2.194, 4.194], [6.483, 4.53, 6.48], [0.143, 6.504, 6.476], [6.503, 0.147, 6.46], [0.139, 2.085, 6.479], [2.09, 4.531, 6.478], [4.532, 6.483, 6.476], [2.086, 0.135, 6.495], [4.532, 2.091, 6.483], [-0.112, 4.287, 6.391], [2.35, 6.735, 6.384], [-0.103, -0.101, 6.44], [2.346, 2.344, 6.385], [4.276, 4.277, 6.405], [6.735, 6.735, 6.388], [4.288, -0.113, 6.396], [6.739, 2.351, 6.384], [0.012, 4.38, 8.454], [2.169, 6.532, 8.447], [0.053, 0.022, 8.675], [2.162, 2.152, 8.446], [4.396, 4.387, 8.465], [6.535, 6.531, 8.451], [4.358, 0.024, 8.457], [6.519, 2.178, 8.444], [2.194, 4.362, 8.805], [4.371, 6.579, 8.799], [2.225, -0.037, 8.802], [4.358, 2.198, 8.821], [6.581, 4.369, 8.814], [-0.019, 6.56, 8.736], [6.561, -0.012, 8.703], [-0.037, 2.214, 8.76], [-0.01, 0.002, 10.61]], "held_atoms": [0, 1, 2, 3, 4, 5, 6, 7, 8, 9, 10, 11, 12, 13, 14, 15, 16, 17, 18, 19, 20, 21, 22, 23, 24, 25, 26, 27, 28, 29, 30, 31], "kicked_atoms": [64], "direction_of_the_kick": [0, 0, 1], "moves_of_over_0.2_Å_by_the_end_of_the_trial_at_6.29_eV": {"N 42": [0.0, 0.0, 0.22], "F 64": [0.02, 0.01, 2.85]}}, "notes_on_the_results": {"doubts": ["At 5.962 eV much binding remained where the trajectory stopped, 1.56 eV (26% of the kick). That usually means that the fragment still shares charge with the slab, which r²SCAN exaggerates. Any further loss to the slab is neglected.", "At 6.29 eV much binding remained where the trajectory stopped, 1.55 eV (25% of the kick). That usually means that the fragment still shares charge with the slab, which r²SCAN exaggerates. Any further loss to the slab is neglected."]}, "run_times": ["r²SCAN relaxation in VASP (65 atoms): 733 s on 32 vCPUs (AMD EPYC).", "single point in VASP (r²SCAN), 7 runs (64 to 65 atoms): 190 to 1,968 s each on 32 vCPUs (AMD EPYC, Intel Xeon).", "single points of a free atom or molecule in VASP, in several spin states (r²SCAN) (1 atoms): 45 s on 16 vCPUs (AMD EPYC).", "a leg of a r²SCAN trajectory in VASP, 9 runs (65 atoms): 3,139 to 13,152 s each on 32 vCPUs (AMD EPYC, Intel Xeon).", "single points in VASP (r²SCAN, r²SCAN+rVV10, PBEsol, RPBE), 2 runs (64 to 65 atoms): 340 to 389 s each on 32 vCPUs (AMD EPYC).", "single points of a free atom or molecule in VASP, in several spin states (r²SCAN, r²SCAN+rVV10, PBEsol, RPBE) (1 atoms): 59 s on 16 vCPUs (AMD EPYC).", "r²SCAN single point in VASP, with Bader's charges by critic2 (65 atoms): 194 s on 32 vCPUs (AMD EPYC)."]}